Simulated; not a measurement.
{"formula": "CsTbCdSe3", "space_group": "Cmcm", "property": "relaxed structure and ground state", "method": {"name": "B3LYP", "program": "our DFT code", "in_general": "The crystal is relaxed with density functional theory in our DFT code, a plane-wave PAW code, using B3LYP, a hybrid functional that was fitted to molecules, with a fifth of exact exchange, with spin. DFT starts from a learned potential's guess (PET-MAD or PET-OMat) where that lies near the starting structure, and from the starting structure too where the guess goes far. A few collinear magnetic orders are tried wherever a moment survives, and the relaxation keeps the starting symmetry unless such an order lowers it. All this is at 0 K, for perfectly ordered crystals, without zero-point energy, spin–orbit coupling, a Hubbard U or long-range dispersion forces. Here r²SCAN relaxes each crystal first and searches its magnetic orders. B3LYP then relaxes it again on a coarser k-mesh, and its energy is corrected to the usual mesh by the change that r²SCAN shows between the two. In HSE06, where we tested it, that leaves an error of about 2 meV per atom in an insulator, and up to 20 in a metal. Where both functionals give a crystal no moments and a gap of over 0.15 eV, and r²SCAN shows that the coarser mesh displaces its structure, that is corrected in the same way.", "caveats": ["Holding 4f in the core can leave false steps in formation energy against La and Lu, which keep it in the valence. We haven't measured them in B3LYP. A frozen 4f shell overstates the lanthanides' contraction. In our r²SCAN tests against measured cells, insulators' volumes were typically 2% too large with Pr or Nd and 1 to 2% too small with Dy to Tm, against 0.5% too large with Y, La or Lu.", "Our PAW files hold the 4f electrons of Tb in the core, as those of a trivalent ion, so its 4f moments and levels are left out unless a method treats that shell by name."]}, "notes": ["Tb is calculated as trivalent, with its 4f electrons held in the core, so their moment and levels are left out. Its PAW file is pslibrary's, regenerated by Quantum ESPRESSO 7.5's atomic code with an added f projector that was set by agreement with VASP.", "Holding 4f in the core can leave false steps in formation energy against La and Lu, which keep it in the valence. We haven't measured them in B3LYP. A frozen 4f shell overstates the lanthanides' contraction. In our r²SCAN tests against measured cells, insulators' volumes were typically 2% too large with Pr or Nd and 1 to 2% too small with Dy to Tm, against 0.5% too large with Y, La or Lu."], "structure": {"cell": {"a": 4.372, "b": 16.626, "c": 11.415}, "sites": [["Cs", "4c", 0, 0.2589, 0.25], ["Tb", "4a", 0, 0, 0], ["Cd", "4c", 0, 0.5402, 0.25], ["Se", "4c", 0, 0.9429, 0.25], ["Se", "8f", 0, 0.3852, 0.5477]], "relaxed_in": "B3LYP", "starting_structure": "a measured one from the Crystallography Open Database", "before_relaxation": {"space_group": "Cmcm", "cell": {"a": 4.261, "b": 15.832, "c": 11.11}, "sites": [["Cs", "4c", 0, 0.2574, 0.25], ["Tb", "4a", 0, 0, 0], ["Cd", "4c", 0, 0.5416, 0.25], ["Se", "4c", 0, 0.9402, 0.25], ["Se", "8f", 0, 0.3793, 0.546]]}}, "values": {"volume_Å3_per_atom": 34.58, "density_g_per_cm3": 5.13, "formation_energy_eV_per_atom": -1.593, "band_gap_eV": 3.26, "least_direct_gap_eV": 3.26, "magnetic_order_without_4f_moments": "none"}, "measured": ["Measured at 153 K: a = 4.261 Å, b = 15.832 Å and c = 11.110 Å (Mitchell et al., Inorganic Chemistry, 2003; COD 4313793). The relaxed volume is 10.7% larger. In the measured cell, the relaxed fractional coordinates put every atom within 0.10 Å of its measured place."], "notes_on_the_results": {"notes": ["Relaxed CsTbCdSe₃: space group Cmcm, 12 atoms in the primitive cell, 34.58 Å³ per atom, 5.13 g/cm³", "Neighbours: Cs has 8 Se (2 at 3.76, 4 at 3.98 and 2 at 3.99 Å). Tb has 6 Se (4 at 2.95 and 2 at 3.01 Å) [TbSe₆ octahedron, angles 84 to 96°]. Cd has 4 Se (2 at 2.62 and 2 at 2.72 Å) [CdSe₄ tetrahedron, angles 106 to 124°]. Se1 has 2 Cd at 2.72 Å (107° apart), 2 Tb at 3.01 Å and 2 Cs at 3.76 Å. Se2 has 1 Cd at 2.62 Å, 2 Tb at 2.95 Å and 3 Cs (2 at 3.98 and 1 at 3.99 Å). The shortest Tb–Cd distance is 3.66 Å.", "Formation energy: −1.593 eV per atom, from bcc Cs (space group Im-3m), hcp Tb (space group P6_3/mmc, with weak ferromagnetic 5d moments in B3LYP), hcp Cd (space group P6_3/mmc) and trigonal Se (space group P3_121).", "Magnetism: no moments. Tb's 4f moment is left out, since its 4f electrons are held in the core.", "r²SCAN had relaxed the crystal to 32.18 Å³ per atom.", "Band gap (B3LYP): 3.26 eV, direct, at Γ. On this structure r²SCAN's gap is 2.56 eV, and direct."]}, "run_times": {"this_calculation": ["Our DFT code, r²SCAN single point, 4 runs (12 atoms): from 13 s to 28 s (both of those: 120 k-points) on 4 vCPUs (AMD EPYC), summing to 73 s.", "Our DFT code, r²SCAN relaxation (12 atoms, 24 k-points, 5 steps): 18 s on 4 vCPUs (AMD EPYC).", "Our DFT code, B3LYP relaxation (12 atoms, 20 k-points, 7 steps): 9.4 min on 16 vCPUs (AMD EPYC).", "Our DFT code, r²SCAN single point with band energies (12 atoms, 24 k-points, bands at 49 k-points): 7 s on 16 vCPUs (AMD EPYC).", "Our DFT code, r²SCAN single point with band energies (12 atoms, 24 k-points, bands at 4 k-points): 14 s on 4 vCPUs (AMD EPYC).", "Our DFT code, B3LYP single point with band energies (12 atoms, 24 k-points, bands at 1 k-point): 98 s on 16 vCPUs (AMD EPYC).", "Together these used 3.1 vCPU-hours."]}}